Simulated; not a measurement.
{"material": "amorphous SiO₂/largely crystalline HfO₂ with an oxide layer of 50% Dy and 50% Sn", "family": "dipole layers between amorphous silica and largely crystalline hafnia", "design": {"dopant": "Sn", "codopant": "Dy", "share": 50}, "added_cations_1e14_per_cm2": {"Dy": 3.63, "Sn": 3.63}, "method": "Learned potentials made this structure. NEP89 quenched the two films, and PET-MAD relaxed them, and then, with every mass set to 25 u, melted the middle of the stack at 5000 K, held it at 3200 K for 4.5 ps, cooled it to 1400 K in 9 ps and then to 100 K, and relaxed it. r²SCAN in our DFT code at 500 eV (PAW, Γ point, dipole correction) then relaxed it for up to 12 steps, towards 0.12 eV/Å. Atoms tagged 0 stayed where the potentials put them, and those tagged 2 moved as one body. The undoped stacks' and crystalline oxides' values were calculated beforehand in our DFT code, with the same PAW files. A threshold shift is the vacuum step of a blank, which is the same stack with a layer of HfO₂, less this stack's. The learned potential is poor for open 4f shells, so it melted Y in place of Dy, and only the DFT relaxation tells the two apart. There Dy is trivalent, with its 4f electrons held in the core, so their levels are left out of the gap.", "check_against_measurements": "This method missed its check: for six elements, differences between mean shifts were 0.32 V off, where 0.25 was allowed and predicting no change gives 0.44. That supports a large change's direction, and not its size. The other quantities are unchecked. Measured with Dy alone, in other stacks: about −0.25 V from a 1 nm cap, of which an unknown share reached the interface (Van Elshocht et al., Journal of Vacuum Science and Technology B 27, 209, 2009). No measured shift was compared for Sn.", "limits": "There is no silicon channel, gate metal or fixed charge, and the layer was put at the interface by hand. The potentials have no explicit long-range electrostatics. PET-MAD's energies favour large dipoles more than r²SCAN's do, so it probably exaggerates differences between layers. The slab's free faces can set its gap. The melt's height is fixed by an assumed volume for each oxide, which the added thickness mostly repeats.", "note": "This is one small glass. Its step scatters from glass to glass by 0.6 to 1.2 V, depending on the layer, so only the mean of many is a prediction. A state's shares are as our DFT code divides it among the atoms, and another division would give other shares.", "caution": "Some of these results are doubtful; see the notes after them.", "zero_of_the_shifts": "The blank only adds HfO₂ to HfO₂, which should shift nothing, yet its vacuum step lies 0.26 ± 0.05 V from that of the stack with no layer, for an unknown cause. So the zero of these shifts is unsure by about that much, and those from the blank were mostly more negative than the measured ones. This layer's mean shift is negative from the blank and positive from the stack with no layer, so the calculation doesn't show which way it moves a threshold.", "threshold_shift_of_all_cells_V": {"mean": -0.231, "standard_error": 0.069, "cells": 121, "mean_from_the_stack_with_no_layer": 0.03}, "r2SCAN": {"vacuum_step_hafnia_less_silica_eV": -0.919, "slab_gap_eV": 3.479, "highest_filled_state_shares": {"Si": 0.0, "O": 0.94, "Hf": 0.04, "Sn": 0.01, "Dy": 0.02}, "lowest_empty_state_shares": {"Si": 0.02, "O": 0.59, "Hf": 0.07, "Sn": 0.3, "Dy": 0.02}, "threshold_shift_V": -0.474, "largest_force_left_eV_per_angstrom": 0.731, "dopants": {"Dy": {"effective_coordination_number": 5.84, "oxygen_bond_angstrom": 2.287, "share_of_its_oxygens_on_Si": 0.17, "share_of_its_oxygens_on_Hf": 0.79}, "Sn": {"effective_coordination_number": 5.12, "oxygen_bond_angstrom": 2.044, "share_of_its_oxygens_on_Si": 0.12, "share_of_its_oxygens_on_Hf": 0.62}}, "Si_O_Si_bridges": 46, "oxygens_on_one_Si": 4, "O_O_bonds": 0}, "structure_from_the_learned_potentials": {"cell_angstrom": [10.5, 10.5, 29.0], "elements": "Si O O O O O O O O O Si Si O Si O O O O O Si O O Si Si Si O O Si O O O O O Si Si Si Si O O O Si O Si O O Si O Si O O O O O O O Si Si O O Si O Si Si O O Si O O O O O Si Hf Hf O Hf Hf O O O Hf O Hf O O O O O O O O O O O Hf Hf O O O O O O O O O O O Hf O O O Hf O Hf Hf O Hf O O Hf O Hf Hf O O Hf O O Hf O O Hf Hf O Hf O O O Hf O Hf O O Hf O O O Sn O Sn O O O Dy Dy O O Dy O Sn O O Sn O Dy O", "tags": "0100100000001111101000011001101000111101010101101010101100100110000111101112121222122222222111221122211212211212121112121222111221112121111212211111111111111111111111", "positions_angstrom": [[1.001, 0.464, 6.3], [0.765, 9.147, 10.09], [0.733, 9.462, 5.673], [10.414, 1.648, 5.958], [2.712, 8.498, 11.639], [9.079, 9.995, 8.637], [3.467, 5.588, 7.512], [7.79, 6.24, 5.312], [2.524, 7.428, 5.687], [0.857, 7.606, 7.625], [3.625, 1.691, 6.763], [9.263, 5.832, 5.894], [9.069, 2.886, 12.118], [3.991, 9.433, 11.49], [5.352, 2.086, 12.986], [7.45, 4.686, 13.161], [7.006, 6.876, 12.122], [1.061, 4.887, 7.861], [0.884, 10.122, 12.716], [0.24, 6.236, 8.254], [2.949, 3.075, 7.25], [9.174, 3.035, 7.991], [0.988, 7.881, 6.022], [8.382, 4.367, 11.849], [1.977, 3.797, 10.995], [4.939, 6.402, 5.364], [7.831, 2.153, 5.934], [9.707, 2.259, 10.732], [0.153, 6.345, 9.838], [4.55, 7.909, 7.444], [4.833, 1.752, 10.33], [6.599, 3.22, 7.991], [0.977, 0.293, 7.906], [2.572, 4.368, 8.124], [6.816, 6.166, 13.58], [0.075, 10.314, 9.207], [0.342, 6.141, 11.435], [7.442, 9.008, 10.499], [10.41, 6.859, 5.302], [5.293, 8.674, 12.093], [3.802, 6.824, 6.479], [8.29, 2.101, 9.925], [9.294, 2.764, 6.368], [7.865, 4.489, 10.229], [5.089, 1.95, 6.096], [6.372, 7.933, 11.101], [2.856, 4.119, 9.672], [7.906, 3.385, 8.968], [0.517, 3.239, 10.499], [3.947, 0.714, 7.997], [3.664, 0.329, 12.213], [9.305, 6.053, 7.519], [10.415, 0.863, 10.438], [6.349, 5.993, 7.474], [1.64, 5.203, 11.74], [4.25, 1.831, 11.881], [7.565, 9.588, 8.968], [6.233, 4.165, 5.537], [0.406, 7.571, 12.159], [6.339, 5.727, 5.867], [6.504, 0.295, 8.742], [4.959, 0.545, 9.241], [1.145, 8.917, 11.672], [2.498, 0.951, 5.852], [7.126, 8.416, 7.948], [6.422, 2.822, 6.404], [9.533, 4.225, 5.642], [3.05, 7.776, 15.238], [5.73, 7.18, 9.796], [2.917, 2.83, 11.899], [4.407, 9.694, 9.946], [5.906, 7.376, 8.179], [1.994, 2.546, 19.605], [8.95, 2.491, 19.619], [5.588, 1.058, 17.899], [8.87, 6.924, 23.269], [5.261, 7.97, 19.623], [1.866, 8.178, 21.685], [3.617, 4.025, 20.026], [1.87, 0.204, 21.88], [3.619, 9.59, 22.169], [5.369, 8.178, 21.687], [7.102, 5.146, 18.196], [0.122, 5.774, 23.693], [3.619, 2.968, 23.64], [8.869, 5.452, 21.883], [0.119, 8.214, 23.642], [5.368, 2.928, 21.684], [7.115, 2.966, 23.639], [7.119, 8.217, 23.644], [3.62, 0.527, 23.693], [3.697, 1.468, 19.54], [3.623, 6.728, 19.6], [6.788, 6.676, 19.494], [3.62, 4.339, 22.168], [0.119, 9.589, 22.171], [1.891, 3.922, 18.144], [7.293, 7.236, 14.743], [0.12, 2.966, 23.638], [7.118, 0.527, 23.698], [1.87, 2.929, 21.684], [7.111, 4.018, 19.976], [8.773, 9.832, 14.225], [3.62, 5.777, 23.696], [3.584, 9.302, 20.068], [8.868, 8.179, 21.687], [5.371, 0.203, 21.879], [1.47, 7.972, 16.234], [5.265, 3.877, 18.017], [5.368, 5.453, 21.88], [1.729, 6.546, 17.774], [7.119, 9.589, 22.173], [9.001, 1.081, 17.936], [1.871, 6.924, 23.267], [5.46, 2.534, 19.546], [7.646, 1.933, 15.427], [5.163, 4.51, 15.724], [8.868, 0.202, 21.884], [1.977, 9.142, 17.958], [5.37, 1.674, 23.267], [3.254, 4.895, 16.238], [8.869, 1.675, 23.268], [5.369, 6.924, 23.269], [7.118, 5.778, 23.693], [5.309, 6.176, 17.206], [3.755, 0.02, 17.872], [7.209, 1.463, 19.768], [0.12, 0.527, 23.694], [1.87, 1.676, 23.267], [0.048, 4.011, 19.996], [7.022, 9.294, 19.792], [1.865, 7.893, 19.597], [7.118, 4.34, 22.168], [0.225, 9.33, 19.903], [0.12, 4.34, 22.168], [0.174, 2.118, 14.935], [6.934, 9.49, 16.319], [0.259, 1.455, 19.691], [0.259, 10.495, 18.159], [1.872, 5.454, 21.877], [0.07, 5.193, 18.291], [3.615, 8.218, 23.639], [8.868, 2.928, 21.685], [3.562, 5.22, 18.245], [7.217, 4.556, 16.156], [1.926, 1.31, 17.676], [0.631, 9.93, 16.017], [8.897, 3.281, 15.952], [9.535, 5.457, 12.022], [8.636, 8.483, 15.676], [8.8, 3.695, 18.03], [0.251, 6.663, 19.774], [8.846, 6.202, 17.951], [8.841, 7.767, 19.505], [5.089, 8.048, 15.815], [10.243, 7.362, 15.503], [4.161, 10.324, 15.937], [5.696, 1.156, 14.95], [5.343, 5.823, 14.192], [7.294, 10.482, 18.123], [4.887, 8.81, 17.893], [9.138, 9.053, 17.694], [10.464, 0.266, 14.327], [4.32, 2.722, 15.497], [2.021, 3.027, 16.055], [0.071, 4.311, 16.284]]}, "structure_after_r2SCAN": {"cell_angstrom": [10.5, 10.5, 29.0], "elements": "Si O O O O O O O O O Si Si O Si O O O O O Si O O Si Si Si O O Si O O O O O Si Si Si Si O O O Si O Si O O Si O Si O O O O O O O Si Si O O Si O Si Si O O Si O O O O O Si Hf Hf O Hf Hf O O O Hf O Hf O O O O O O O O O O O Hf Hf O O O O O O O O O O O Hf O O O Hf O Hf Hf O Hf O O Hf O Hf Hf O O Hf O O Hf O O Hf Hf O Hf O O O Hf O Hf O O Hf O O O Sn O Sn O O O Dy Dy O O Dy O Sn O O Sn O Dy O", "tags": "0100100000001111101000011001101000111101010101101010101100100110000111101112121222122222222111221122211212211212121112121222111221112121111212211111111111111111111111", "positions_angstrom": [[1.001, 0.464, 6.3], [0.75, 9.082, 10.032], [0.733, 9.462, 5.673], [10.414, 1.648, 5.958], [2.658, 8.727, 11.731], [9.079, 9.995, 8.637], [3.467, 5.588, 7.512], [7.79, 6.24, 5.312], [2.524, 7.428, 5.687], [0.857, 7.606, 7.625], [3.625, 1.691, 6.763], [9.263, 5.832, 5.894], [9.236, 2.916, 11.997], [4.03, 9.468, 11.532], [5.134, 2.534, 12.96], [7.366, 4.37, 12.865], [6.842, 6.594, 11.904], [1.061, 4.887, 7.861], [0.476, 10.084, 12.591], [0.24, 6.236, 8.254], [2.949, 3.075, 7.25], [9.174, 3.035, 7.991], [0.988, 7.881, 6.022], [8.456, 4.338, 11.701], [1.912, 3.777, 10.889], [4.939, 6.402, 5.364], [7.831, 2.153, 5.934], [9.759, 2.255, 10.597], [0.158, 6.344, 9.836], [4.55, 7.909, 7.444], [4.853, 1.814, 10.293], [6.599, 3.22, 7.991], [0.977, 0.293, 7.906], [2.572, 4.368, 8.124], [6.426, 5.688, 13.177], [0.087, 10.269, 9.174], [0.333, 6.115, 11.428], [7.402, 8.971, 10.488], [10.41, 6.859, 5.302], [5.266, 8.591, 12.121], [3.802, 6.824, 6.479], [8.265, 2.091, 9.92], [9.294, 2.764, 6.368], [7.942, 4.534, 10.118], [5.089, 1.95, 6.096], [6.342, 7.875, 11.078], [2.903, 4.154, 9.668], [7.906, 3.385, 8.968], [0.51, 3.261, 10.232], [3.947, 0.714, 7.997], [3.978, 0.396, 12.293], [9.305, 6.053, 7.519], [10.464, 0.864, 10.354], [6.349, 5.993, 7.474], [1.575, 5.11, 11.732], [4.218, 1.965, 11.806], [7.565, 9.588, 8.968], [6.233, 4.165, 5.537], [0.476, 7.52, 12.157], [6.339, 5.727, 5.867], [6.504, 0.295, 8.742], [4.968, 0.567, 9.235], [1.05, 8.93, 11.64], [2.498, 0.951, 5.852], [7.126, 8.416, 7.948], [6.422, 2.822, 6.404], [9.533, 4.225, 5.642], [2.473, 7.025, 14.446], [5.63, 7.219, 9.764], [2.735, 2.688, 11.769], [4.411, 9.751, 9.996], [5.906, 7.376, 8.179], [1.404, 1.818, 18.726], [8.36, 1.768, 18.739], [5.042, 0.359, 17.011], [8.285, 6.158, 22.393], [4.674, 7.171, 18.781], [1.282, 7.413, 20.808], [3.039, 3.272, 19.144], [1.285, -0.562, 21.003], [3.034, 8.825, 21.292], [4.784, 7.413, 20.81], [6.491, 4.373, 17.301], [-0.463, 5.009, 22.816], [3.034, 2.202, 22.763], [8.284, 4.686, 21.007], [-0.466, 7.448, 22.765], [4.783, 2.162, 20.807], [6.53, 2.201, 22.763], [6.534, 7.451, 22.768], [3.036, -0.238, 22.817], [3.127, 0.721, 18.688], [3.029, 5.971, 18.709], [6.176, 5.89, 18.612], [3.034, 3.573, 21.292], [-0.466, 8.823, 21.295], [1.326, 3.194, 17.258], [6.705, 6.548, 14.512], [-0.465, 2.2, 22.761], [6.533, -0.239, 22.822], [1.285, 2.163, 20.807], [6.554, 3.256, 19.074], [8.138, 8.912, 13.317], [3.035, 5.011, 22.819], [2.986, 8.555, 19.17], [8.283, 7.413, 20.81], [4.786, -0.563, 21.003], [0.867, 7.276, 15.372], [4.667, 3.123, 17.156], [4.783, 4.687, 21.004], [1.172, 5.837, 16.874], [6.534, 8.824, 21.297], [8.382, 0.316, 17.169], [1.286, 6.158, 22.39], [4.857, 1.81, 18.687], [7.606, 0.991, 14.262], [4.552, 3.698, 14.739], [8.283, -0.563, 21.008], [1.384, 8.424, 17.065], [4.785, 0.908, 22.39], [2.69, 4.165, 15.297], [8.284, 0.909, 22.392], [4.784, 6.158, 22.393], [6.533, 5.012, 22.817], [4.722, 5.397, 16.33], [3.148, -0.734, 17.085], [6.594, 0.706, 18.954], [-0.465, -0.239, 22.817], [1.285, 0.91, 22.39], [-0.537, 3.266, 19.098], [6.411, 8.507, 19.044], [1.277, 7.143, 18.712], [6.533, 3.574, 21.292], [-0.339, 8.564, 19.07], [-0.465, 3.574, 21.291], [-0.355, 1.556, 14.35], [6.409, 9.009, 15.532], [-0.331, 0.732, 18.873], [-0.356, 9.771, 17.39], [1.287, 4.688, 21.0], [-0.488, 4.477, 17.37], [3.03, 7.452, 22.762], [8.283, 2.162, 20.808], [3.01, 4.488, 17.318], [6.56, 3.591, 15.306], [1.332, 0.548, 16.882], [-0.332, 9.224, 15.301], [8.398, 2.665, 15.042], [9.484, 5.503, 11.992], [8.128, 7.857, 15.022], [8.245, 2.909, 17.099], [-0.312, 5.918, 18.88], [8.233, 5.409, 17.111], [8.224, 6.917, 18.698], [4.499, 7.364, 15.007], [9.625, 6.603, 14.796], [3.607, 9.542, 15.154], [5.231, 0.42, 14.55], [4.89, 5.292, 13.416], [6.697, 9.708, 17.431], [4.398, 8.1, 17.084], [8.42, 8.297, 17.026], [9.37, -0.148, 13.784], [3.664, 1.853, 14.936], [1.495, 2.285, 15.235], [-0.495, 3.799, 15.402]]}, "notes_on_the_results": {"known_limit": "Where our DFT code holds a lanthanide's 4f shell in the core, it uses pslibrary's PAW files with an added f projector. That projector was set by agreement with VASP, so a repeat in VASP isn't wholly independent. "}, "run_times": ["melt and quench of 2 cells with the learned potential PET-MAD, 64 runs (166 atoms): 2,540 to 7,335 s each on 4 vCPUs (AMD EPYC, Intel Xeon).", "r²SCAN relaxation in our DFT code, 127 runs (166 atoms): 110 to 2,167 s each on 16 vCPUs (AMD EPYC, Intel Xeon).", "HSE06 single point in our DFT code, 3 runs (166 atoms): 571 to 743 s each on 16 vCPUs (AMD EPYC)."]}